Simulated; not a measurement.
{"formula": "MgAg5Al2", "space_group": "I4/mmm", "property": "relaxed structure and formation energy", "method": {"name": "r²SCAN", "program": "dft", "known_error": "On alloys and other crystals with few anions or none in our tests, it missed measured formation enthalpies by 0.05 eV per atom and volumes by 1.5% on average. Its competing phases and elements may have used any of our builds. Put on one zero, their energies agreed within 0.13 meV per atom in nine of ten, but about one magnetic run in fifty ended in another state."}, "notes": ["A learned potential took the relaxation's first steps, and DFT finished it. No distortion of lower symmetry was looked for, except any that an order of spins or orbitals brings, so the crystal may be unstable against one.", "The hull is built from a list of measured and predicted phases of these elements, in the same method. Most of those were relaxed by a learned potential and then loosely by DFT, which in a few left the potential's cell as it was.", "In our tests the cohesive energies of 22 transition metals missed by 0.4 eV per atom on average, and a compound carries its elements' errors in proportion.", "The states at the Fermi level are averaged over about 0.1 eV.", "A label such as Ag1 counts that element's sites, in the structure's order.", "The formation energy is relative to hcp Mg, fcc Ag and fcc Al.", "Our list of phases has no other structure of this formula, so none was compared."], "structure": {"cell": {"a": 6.517, "c": 6.311}, "sites": [["Mg", "2a", 0, 0, 0], ["Ag", "2b", 0, 0, 0.5], ["Ag", "8f", 0.25, 0.25, 0.25], ["Al", "4c", 0, 0.5, 0]], "relaxed_in": "r²SCAN", "before_relaxation": {"source": "a calculated one from the Alexandria database", "space_group": "I4/mmm", "cell": {"a": 6.541, "c": 6.452}, "sites": [["Mg", "2a", 0, 0, 0], ["Ag", "2b", 0, 0, 0.5], ["Ag", "8f", 0.25, 0.25, 0.25], ["Al", "4c", 0, 0.5, 0]]}}, "values": {"formation_energy_eV_per_atom": -0.077, "energy_above_hull_meV_per_atom": 34, "cohesive_energy_eV_per_atom": 2.98, "band_gap_eV": 0.0, "states_at_fermi_level_per_eV_per_atom": 0.21, "unenhanced_sommerfeld_coefficient_mJ_per_K2_per_mol_of_atoms": 0.51, "density_g_per_cm3": 7.65, "volume_Å3_per_atom": 16.75, "magnetic_order": "none", "dimensions_of_bonding": 3, "is_polar": false, "nearest_neighbours_Å": {"Ag–Ag": 2.79, "Ag–Al": 2.79, "Mg–Ag": 2.79}, "neighbours": {"Mg": "10 Ag (8 at 2.79 and 2 at 3.16 Å) and 4 Al at 3.26 Å", "Ag1": "8 Ag at 2.79 Å, 2 Mg at 3.16 Å and 4 Al at 3.26 Å", "Ag2": "8 Ag (2 at 2.79, 2 at 3.16 and 4 at 3.26 Å), 2 Mg at 2.79 Å and 4 Al at 2.79 Å", "Al": "10 Ag (8 at 2.79 and 2 at 3.26 Å), 2 Al at 3.16 Å and 2 Mg at 3.26 Å"}, "lowest_mixture_of_other_formulas": [{"formula": "Ag3Al", "space_group": "R3", "share_of_atoms": 0.5, "formation_energy_eV_per_atom": -0.064, "structure_is_from": "the Materials Project"}, {"formula": "MgAg2Al", "space_group": "Fm-3m", "share_of_atoms": 0.5, "formation_energy_eV_per_atom": -0.158, "structure_is_from": "the Materials Project"}], "energy_above_that_mixture_meV_per_atom": 34}, "notes_on_the_results": {"notes": ["The relaxed crystal is itself among the listed phases, one from Alexandria.", "No lower state came from starting with parallel spins."]}, "run_times": {"relaxation_and_ground_state": ["The learned potential PET-MAD, first guess at the structure, which DFT may not use (8 atoms): 10 s on 4 vCPUs (AMD EPYC).", "r²SCAN single point, 5 runs (8 atoms): from 5 s (4×4×4 k-mesh, spin-polarised) to 9 s (256 k-points, spin-polarised, light settings) on 4 vCPUs (Intel Xeon), summing to 35 s.", "r²SCAN relaxation (8 atoms, 256 k-points, 6 steps): 16 s on 4 vCPUs (Intel Xeon Platinum 8488C).", "r²SCAN single point with band energies (8 atoms, 7×7×7 k-mesh, bands at 150 k-points): 8 s on 16 vCPUs (AMD EPYC).", "Together these used 6.2 vCPU-minutes."]}}